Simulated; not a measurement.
{"formula": "FeSnSbO6", "space_group": "P4_2nm", "property": "Mössbauer parameters", "of": {"nucleus": "121Sb"}, "method": {"name": "r²SCAN", "program": "dft", "known_error": "In our tests its isomer shifts missed 16 measured ones by 0.5 mm/s on average, and its quadrupole couplings missed 83 measured ones of various elements, three of them Sb's, by 10% in the median."}, "notes": ["The hyperfine field rests on the calculated magnetic order, leaves out its orbital and dipolar parts, and isn't given as a value. At Sb in Pd₂MnSb it was 15% too large (Phys. Rev. C 13, OSTI 7362589).", "The isomer shift is against InSb, from the density at the nucleus by a straight line that is fitted to measured shifts. In our tests that line put InSb itself at +0.47 mm/s, and not at zero. How well it ranks similar crystals hasn't been tested.", "Spin–orbit coupling is left out, which can move the gradients at and beside Sn and Sb. In our tests it moved some heavy elements' by next to nothing, and Bi's in Bi₂Se₃ by over half.", "The gradients are those of the magnetic state, whose order, uneven filling of the orbitals or slight distortion can give a site a gradient or an asymmetry that the structure's symmetry forbids.", "The remaining notes are on the crystal's structure and ground state.", "In our tests on oxides, the gap in r²SCAN with a U missed measured ones by 0.5 eV on average, and was about as often too wide as too narrow.", "r²SCAN+U can choose the wrong magnetic order, or give one to a crystal that really has none."], "values": {"sites": {"Sb": {"isomer_shift_mm_per_s": 8.21, "quadrupole_coupling_mm_per_s": 2.04, "Vzz_1e21_V_per_m2": -4.66, "asymmetry": 0.41, "Vzz_axis": "along c", "contact_hyperfine_field_T": null}}}, "structure": {"cell": {"a": 4.686, "c": 9.366}, "sites": [["Fe", "2a", 0, 0, 0], ["Sn", "2a", 0, 0, 0.3321], ["Sb", "2a", 0, 0, 0.666], ["O", "4c", 0.19, 0.19, 0.8298], ["O", "4c", 0.1994, 0.1994, 0.164], ["O", "4c", 0.195, 0.195, 0.5045]], "relaxed_in": "r²SCAN+U (U = 2.5 eV on Fe)", "starting_structure": "a guess, made by putting other elements into another crystal's structure, and relaxing or resizing it with learned potentials"}, "ground_state": {"method": "r²SCAN+U", "program": "dft", "energy_above_hull_meV_per_atom": 0, "magnetic_order": "antiferromagnetic"}, "notes_on_the_results": {"notes": ["The parameters are for atoms at rest. They are calculated without the U, on the structure and in the magnetic order that r²SCAN+U gave. The coupling is eQVzz, for a tabulated quadrupole moment Q of −543 mb (Stone, IAEA, INDC(NDS)-0833, 2021).", "At Sb the calculation gives a contact hyperfine field of size 1.5 T.", "By Löwdin's projections, Sb's valence shell holds 0.98 s and 1.74 p electrons, of which the p orbital along the axis of Vzz holds 0.58 electrons, and the two across it 0.58 each on average. These counts move charge from anions to cations, so they compare only between sites with like neighbours, and to about 0.03 electron. So small an imbalance says little about the gradient. In a few test crystals an s electron was worth about −19 mm/s of shift, and a p electron +1."]}, "run_times": {"this_property": ["r²SCAN single point, 3 runs (36 atoms, spin-polarised): from 17 s (24 k-points) to 55 s (90 k-points) on 16 vCPUs (AMD EPYC), summing to 2.0 min.", "r²SCAN single point with electric field gradients (36 atoms, 90 k-points, spin-polarised): 41 s on 16 vCPUs (AMD EPYC).", "Together these used 43 vCPU-minutes."]}}